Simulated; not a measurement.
{"formula": "C14H16N2S2", "space_group": "P2_1/c", "property": "spin–orbit splittings at the band edges", "method": {"name": "r²SCAN with spin–orbit coupling", "program": "dft", "known_error": "In our tests on 11 semiconductors with no atom heavier than tellurium, r²SCAN's split-off energies were typically 5% under the measured ones (in Carrier and Wei, arXiv:cond-mat/0403409), while its gaps are usually too narrow, and its spin splittings have had only one test against measurement (Sakano et al., arXiv:1205.3005)."}, "notes": ["The bands, and so the gap, were made self-consistent with spin–orbit coupling, with no atom moved.", "The crystal has an inversion, which with time reversal keeps every level twofold, so no band's spins are split.", "Coordinates of k are in the reciprocal axes of the conventional cell.", "The remaining notes are on the crystal's structure and ground state.", "In a crystal of molecules, the gap in r²SCAN+rVV10 was typically 35 to 45% narrower than by G₀W₀ in our tests."], "structure": {"cell": {"a": 7.312, "b": 11.081, "c": 8.462, "beta": 111.55}, "sites": [["C", "4e", 0.0606, 0.0428, 0.0698], ["C", "4e", 0.177, 0.6456, 0.0331], ["C", "4e", 0.202, 0.0422, 0.3709], ["C", "4e", 0.2409, 0.6956, 0.1912], ["C", "4e", 0.2481, 0.5262, 0.0297], ["C", "4e", 0.2692, 0.1711, 0.3851], ["C", "4e", 0.3645, 0.0125, 0.6899], ["H", "4e", 0.025, 0.6252, 0.4372], ["H", "4e", 0.0787, 0.6893, 0.9198], ["H", "4e", 0.1925, 0.0694, 0.0453], ["H", "4e", 0.2042, 0.2202, 0.2662], ["H", "4e", 0.207, 0.7156, 0.7272], ["H", "4e", 0.2331, 0.2186, 0.4829], ["H", "4e", 0.4294, 0.1738, 0.4226], ["H", "4e", 0.441, 0.0973, 0.7275], ["N", "4e", 0.1121, 0.5157, 0.733], ["S", "4e", 0.3875, 0.5964, 0.3393]], "relaxed_in": "r²SCAN+rVV10", "starting_structure": "a measured one from the Crystallography Open Database"}, "values": {"r²SCAN_gap_without_the_coupling_eV": 3.56, "r²SCAN_gap_with_the_coupling_eV": 3.56, "valence_top_at": "near k = (0.44, 0.01, −0.3)", "conduction_bottom_at": "Γ", "valence_spin_splitting_meV": 0, "valence_spin_splitting_coefficient_α_eV_Å": 0, "conduction_spin_splitting_meV": 0, "conduction_spin_splitting_coefficient_α_eV_Å": 0}, "ground_state": {"method": "r²SCAN+rVV10", "program": "dft", "energy_above_hull_meV_per_atom": 200, "magnetic_order": "none"}, "notes_on_the_results": {"notes": ["Without the coupling, neither edge is a threefold level that lies clear of the other bands, so no split-off energy is given."]}, "run_times": {"this_property": ["r²SCAN single point, 2 runs (68 atoms): 8 s (20 k-points) and 22 s (72 k-points) on 16 vCPUs (Intel Xeon).", "r²SCAN single point with band energies, 3 runs (68 atoms, 20 k-points): from 9 s (bands at 27 k-points) to 29 s (bands at 69 k-points) on 16 vCPUs, summing to 49 s.", "r²SCAN+SOC single point with band energies (68 atoms, 20 k-points, with a search for the band edges over many further k-points): 21 s on 16 vCPUs (Intel Xeon).", "Together these used 27 vCPU-minutes."]}}